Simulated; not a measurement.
{"formula": "DyOs2", "space_group": "P6_3/mmc", "property": "orbital make-up of the electronic states", "method": {"name": "r²SCAN, with Löwdin's projections of the states", "program": "our DFT code", "known_error": "In our tests on 61 crystals, our DFT code and VASP agreed within 0.05 eV on a centre and 1 point on a share nine times in ten, but another choice of orbitals often changes a share by 10 to 60% of itself, and typically moves a centre by 0.1 eV, or by 0.3 for an early metal's d and 0.7 for a metal's p."}, "notes": ["Our DFT code projects the states on free atoms' orbitals, made orthogonal by Löwdin's method, and our own script averages over energy, so counts and shares are approximate.", "A shell's centre is the mean energy of the middle 80% of its filled states, over all its element's atoms, and its marks are the means around their 10% and 90% points. Its count includes its share of the bonds, so a formally empty shell has one too.", "Energies are from the Fermi level, and states are counted down to −12 eV, or −17 for Dy 5d. A shell may have gaps between its marks, so its centre is a mean and needn't be a level. Weight in a distant band can pull a mark far out, and the centre too.", "Densities of states are of both spins, and are converged to about 5%, except beside narrow peaks and in dips. Those at the Fermi level are averaged over about 0.1 eV, so beside a steep edge they take in its tail.", "The rest of the states lies in shells that aren't named, such as most elements' outer s, or in no orbital, as between the atoms. Most metals' empty p shells aren't projected on, so their neighbours' counts and shares take in part of that weight.", "The d shell of Dy is wide enough to take in part of the neighbours' states, so its weight in the filled states and at the Fermi level can be too high.", "These states are calculated without spin–orbit coupling, which would split Os 5d.", "The remaining notes are on the crystal's structure and ground state.", "Dy is calculated as trivalent, with its 4f electrons held in the core, so their moment and levels are left out. Its PAW file is pslibrary's, regenerated with an added f projector that was set by agreement with VASP.", "The ground state's values with spin–orbit coupling are our DFT code's without it, plus the changes that VASP finds in r²SCAN, since our DFT code can't add it with our PAW files that hold 4f electrons in the core."], "structure": {"cell": {"a": 5.261, "c": 8.897}, "sites": [["Dy", "4f", "1/3", "2/3", 0.0656], ["Os", "2a", 0, 0, 0], ["Os", "6h", 0.8289, 0.6578, 0.25]], "relaxed_in": "r²SCAN", "starting_structure": "a calculated one from the Materials Project"}, "values": {"filled_shells": {"Dy 5d": {"electrons_per_atom": 2.2, "centre_eV": -2.75, "lower_mark_eV": -5.4, "upper_mark_eV": -0.6}, "Os 5d": {"electrons_per_atom": 6.9, "centre_eV": -3.02, "lower_mark_eV": -5.2, "upper_mark_eV": -0.7}}, "states_at_the_fermi_level_per_eV_per_atom": 1.0, "mean_states_per_eV_per_atom_in_ranges_from_the_fermi_level": {"−1.5 to 0 eV": 0.85, "−0.3 to 0 eV": 0.91, "0 to 0.3 eV": 0.83, "0 to 1.5 eV": 0.77}, "shares_at_the_fermi_level_percent": {"Os 5d": 79, "Dy 5d": 14, "the rest": 7}, "states_at_the_fermi_level_per_eV_per_atom_of_its_element": {"Dy 5d": 0.41, "Os 5d": 1.18}}, "ground_state": {"method": "r²SCAN", "program": "our DFT code", "energy_above_hull_meV_per_atom": 0, "magnetic_order_without_4f_moments": "none"}, "notes_on_the_results": {"notes": ["Within 1.5 eV of the Fermi level the density of states, per eV and atom and averaged over about 0.1 eV, is highest (1.58) at +1.45 eV. Within 1.5 eV of the Fermi level it is lowest (0.31) at +0.95 eV."]}, "run_times": {"this_property": ["Our DFT code, r²SCAN single point with density of states (12 atoms, 256 k-points, 1,800-point k-mesh for the density of states): 26 s on 16 vCPUs (AMD EPYC)."]}}